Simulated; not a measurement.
{"formula": "Tl4HgI6", "space_group": "P4/mnc", "property": "electric field gradients and quadrupole couplings", "method": {"name": "r²SCAN+rVV10", "program": "dft", "known_error": "These runs use's own PAW data, which differ from the ground state's."}, "notes": ["The gradients are for atoms at rest. Vzz is the tensor's principal value of largest size. A coupling is the size of eQVzz/h, for the isotope's tabulated quadrupole moment Q (Stone, IAEA, INDC(NDS)-0833, 2021). A site's number counts its element's sites in the structure's order.", "Spin–orbit coupling is left out, which can move the gradients at and beside Tl, Hg and I. In our tests it moved some heavy elements' by next to nothing, and Bi's in Bi₂Se₃ by over half.", "We haven't compared a gradient at Tl and Hg with measurement, so the known error doesn't cover it.", "The remaining notes are on the crystal's structure and ground state.", "Without spin–orbit coupling, the gap in r²SCAN+rVV10 of a halide of Tl or Pb is typically about 10% too narrow."], "values": {"sites": {"Tl": {"Vzz_1e21_V_per_m2": 3.96, "asymmetry": 0.5}, "Hg": {"Vzz_1e21_V_per_m2": -37.3, "asymmetry": 0.0, "Vzz_axis": "along c (towards a neighbouring I)", "isotope": "201Hg", "quadrupole_coupling_size_MHz": 349, "highest_NQR_line_MHz": 174}, "I1": {"Vzz_1e21_V_per_m2": 56.3, "asymmetry": 0.0, "isotope": "127I", "quadrupole_coupling_size_MHz": 937, "highest_NQR_line_MHz": 281}, "I2": {"Vzz_1e21_V_per_m2": 4.32, "asymmetry": 0.29, "isotope": "127I", "quadrupole_coupling_size_MHz": 71.8, "highest_NQR_line_MHz": 21.2}}}, "structure": {"cell": {"a": 9.321, "c": 9.296}, "sites": [["Tl", "8g", 0.1458, 0.6458, 0.25], ["Hg", "2a", 0, 0, 0], ["I", "4e", 0, 0, 0.2917], ["I", "8h", 0.1444, 0.327, 0]], "relaxed_in": "r²SCAN+rVV10", "starting_structure": "a measured one from the Crystallography Open Database"}, "ground_state": {"method": "r²SCAN+rVV10", "program": "dft", "energy_above_hull_meV_per_atom": 0, "magnetic_order": "none"}, "notes_on_the_results": {"notes": ["The remaining notes are on the crystal's structure and ground state.", "The crystal's relaxation began in space group P4nc with 22 atoms in the primitive cell, and ended within 0.03 Å of the higher symmetry of space group P4/mnc."]}, "run_times": {"this_property": ["r²SCAN+rVV10 single point with electric field gradients (22 atoms, 54 k-points): 83 s on 4 vCPUs (Intel Xeon)."]}}